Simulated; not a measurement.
{"formula": "Ag3Mo2O8", "space_group": "Cmce", "property": "band gap", "method": {"name": "HSE06, without phonons or spin–orbit coupling", "program": "dft", "known_error": "In our tests HSE06 and r²SCAN disagreed on which magnets are half-metals, as on Co₂MnSi and Co₂FeSi, and we have no test of one spin's gap against measurement."}, "notes": ["HSE06 exaggerates a metal's splitting of the spins, and can make a half-metal of one that really has no such gap, or no moments.", "The calculation keeps the crystal's symmetry, so it could miss a gap that needs orbitals or charges to order, or atoms to pair.", "The remaining notes are on the crystal's structure and ground state.", "Without a U, r²SCAN can turn an insulating oxide or halide with moments into a metal.", "r²SCAN can give a metal moments that are too large, or that the real one lacks, and can choose the wrong order."], "caution": "The crystal's structure or ground state is in some doubt; see the notes after the results.", "structure": {"cell": {"a": 6.947, "b": 12.777, "c": 8.724}, "sites": [["Ag", "4a", 0, 0, 0], ["Ag", "8e", 0.25, 0.1254, 0.25], ["Mo", "8f", 0, 0.1314, 0.6121], ["O", "8f", 0, 0.0222, 0.7402], ["O", "8f", 0, 0.2508, 0.2183], ["O", "16g", 0.2106, 0.1238, 0.4977]], "relaxed_in": "r²SCAN", "starting_structure": "a calculated one from the Alexandria database"}, "values": {"band_gap_eV": 0.0, "gap_of_one_spin_eV": 4.02, "sizes_of_the_largest_moments_within_atomic_spheres_μB": {"Ag": 0.28}}, "ground_state": {"method": "r²SCAN", "program": "dft", "energy_above_hull_meV_per_atom": 31, "band_gap_eV": 0.0, "magnetic_order": "ferromagnetic", "kind_of_order_is_decided_in_this_method": false}, "notes_on_the_results": {"notes": ["The bands touch, cross or nearly do, so any gap is under 0.05 eV.", "The band edges aren't followed once the gap has closed, so how far the bands overlap or have crossed is unknown.", "It is a half-metal in HSE06: the majority spin has a gap of 4.02 eV, with the Fermi level about 0.6 eV above the gap's lower edge.", "In r²SCAN it is a half-metal too.", "The remaining notes are on the crystal's structure and ground state.", "The magnetic order is undecided, since the lowest states are too close to rank with confidence."]}, "run_times": {"this_property": ["HSE06 single point with band energies, 2 runs (26 atoms, 48 k-points, bands at 6 k-points, spin-polarised): 60 to 90 s each on 32 vCPUs (AMD EPYC).", "PBEsol+U single point, 2 runs (26 atoms, 12 k-points, spin-polarised): 16 to 23 s each on 4 vCPUs (AMD EPYC).", "PBEsol+U search for the lowest filling of the orbitals (26 atoms, 12 k-points, spin-polarised, light settings): 26 s on 4 vCPUs (AMD EPYC).", "Together these used 84 vCPU-minutes."]}}